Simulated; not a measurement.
{"formula": "Sr3Al3TaSi2O14", "space_group": "P321", "property": "surface energy and band edges", "of": {"face": "(1 0 -1 1)", "terminations": ["AlO2, with O at 0.17 Å beneath it as cut", "O, with Sr at 0.14 Å beneath it as cut"]}, "method": {"name": "r²SCAN on a slab", "program": "dft"}, "notes": ["The cut parts a slightly buckled plane of atoms, and a face that ends in the whole plane can have very different values.", "The cut breaks 11.2 Sr–O (2.58 to 2.91 Å), 4.2 Al–O (1.76 Å) and 1.4 Si–O (1.64 Å) bonds per nm², for the two new faces together.", "The slab's two sides differ, so its energy and stress are their means, and any pair of numbers is in the order of the terminations.", "The slab is bare and stoichiometric. A learned potential (PET-OMat) chose its cut.", "The values leave out spin–orbit coupling.", "The remaining notes are on the crystal's structure and ground state.", "In a wide-gap oxide of Ti, V, Nb, Ta, Mo or W, the gap in r²SCAN is typically 0 to 15% below the measured edge of absorption, by our tests."], "caution": "Some of these results are doubtful; see the notes after them.", "values": {"mean_surface_energy_J_per_m2": null, "ionisation_energy_eV": null, "electron_affinity_eV": null}, "structure": {"cell": {"a": 8.234, "c": 5.006}, "sites": [["Sr", "3e", 0.4263, 0, 0], ["Al", "3f", 0.742, 0, 0.5], ["Ta", "1a", 0, 0, 0], ["Si", "2d", "1/3", "2/3", 0.4711], ["O", "2d", "1/3", "2/3", 0.79], ["O", "6g", 0.1032, 0.2231, 0.7638], ["O", "6g", 0.1651, 0.694, 0.3415]], "relaxed_in": "r²SCAN", "starting_structure": "a calculated one from the Materials Cloud three-dimensional crystals database, as copied in the data set Massive Atomic Diversity", "slab": {"atoms": 115, "thickness_A": 20.5, "surface_cell": {"a": 8.23, "b": 9.64, "gamma": 64.7}}}, "ground_state": {"method": "r²SCAN", "program": "dft", "energy_above_hull_meV_per_atom": 0, "magnetic_order": "none"}, "notes_on_the_results": {"notes": ["As cut, the slab has an electric field inside, from a polar cut or from charge that passes between its sides, and it wasn't relaxed. Another termination of this face needn't have one. Such a field tilts a slab's levels, and makes its energy depend on its thickness. So its figures are unreliable, and none is given as a value."], "on_the_method": {"known_error": "None applies, since it gives no value."}}, "run_times": {"this_property": ["The learned potential PET-OMat, first guess at the structure, which DFT may not use (23 atoms): 9 s on 4 vCPUs (AMD EPYC).", "The learned potential PET-OMat, screening and relaxations of candidate slabs, 4 runs (at most 128 atoms): from 86 s (1 face) to 8.6 min (13 faces) on 16 vCPUs, summing to 16 min.", "r²SCAN relaxation in a fixed cell, 4 runs (cell with vacuum): from 38 s (46 atoms, 8 k-points, 8 steps) to 6.3 min (115 atoms, 24 k-points, 8 steps) on 16 vCPUs (AMD EPYC), summing to 10 min.", "r²SCAN single point, 15 runs: from 29 s (46 atoms, 12 k-points, cell with vacuum) to 9.0 min (138 atoms, 36 k-points, cell with vacuum) on 16 vCPUs (AMD EPYC), summing to 47 min.", "r²SCAN single point, 4 runs (23 atoms): from 17 s to 37 s (both of those: 48 k-points) on 4 vCPUs, summing to 2.0 min.", "HSE06 single point with band energies (23 atoms, 36 k-points, bands at 5 k-points): 34 s on 16 vCPUs (AMD EPYC).", "r²SCAN single point with band energies (23 atoms, 36 k-points, bands at 1 k-point): 24 s on 4 vCPUs (Intel Xeon).", "HSE06 single point (69 atoms, 8 k-points, cell with vacuum): 60 min on 16 vCPUs (AMD EPYC).", "Together these used 36 vCPU-hours.", "These runs were for 5 cuts of its faces together."]}}